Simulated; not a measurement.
{"formula": "K2EuTa2O7", "space_group": "I4/mmm", "property": "magnetic ground state among collinear orders", "method": {"name": "r²SCAN", "program": "dft", "known_error": "On compounds whose moments are Eu's in our tests, it told rightly whether a magnet has a net moment or is an antiferromagnet in 40 of 65, gave a net moment to 25 of the 51 antiferromagnets, and gave moments to all 6 that have no magnetic order. Its competing phases and elements may have used any of our builds. Put on one zero, their energies agreed within 0.13 meV per atom in nine of ten, but about one magnetic run in fifty ended in another state."}, "notes": ["The moments are spins alone, and a site's is that within a sphere whose radius is about 0.4 of its atom's shortest bond.", "The values with spin–orbit coupling rest on a further run, with no atom moved and the spins started along c. All the others leave it out.", "r²SCAN can make the volume of a compound of divalent Eu 5% too small.", "r²SCAN can choose the wrong magnetic order in a metal."], "caution": "Some of these results are doubtful; see the notes after them.", "values": {"magnetic_order": "antiferromagnetic", "kind_of_order_is_decided_in_this_method": false, "net_moment_μB_per_formula_unit": 0.0, "site_moments_μB": {"Eu": [6.71, -6.71]}, "with_spin_orbit": {"sizes_of_spin_moments_μB": {"Eu": 6.67}}, "without_it_on_the_same_k_points": {"sizes_of_spin_moments_μB": {"Eu": 6.72}}, "list_of_orders": [{"order": "the ground state's order (spins opposed in all of the Eu–Eu pairs at 3.98 Å, none at 5.62 Å and half at 11.23 Å)", "energy_meV_per_magnetic_atom": -4.2}, {"order": "parallel spins", "energy_meV_per_magnetic_atom": 0}, {"order": "spins opposed in none of the Eu–Eu pairs at 3.98 Å, none at 5.62 Å and all at 11.23 Å", "energy_meV_per_magnetic_atom": 0.0}, {"order": "spins opposed in half of the Eu–Eu pairs at 3.98 Å, all at 5.62 Å and half at 11.23 Å", "energy_meV_per_magnetic_atom": 0.4}]}, "structure": {"cell": {"a": 3.977, "c": 21.747}, "sites": [["K", "4e", 0, 0, 0.1931], ["Eu", "2a", 0, 0, 0], ["Ta", "4e", 0, 0, 0.4035], ["O", "2b", 0, 0, 0.5], ["O", "4e", 0, 0, 0.3183], ["O", "8g", 0, 0.5, 0.0865]], "relaxed_in": "r²SCAN", "starting_structure": "a calculated one, made by putting other elements into a structure from the Materials Project or the Crystallography Open Database and relaxing it with the learned potential PET-OMat"}, "ground_state": {"method": "r²SCAN", "program": "dft", "energy_above_hull_meV_per_atom": 0}, "notes_on_the_results": {"notes": ["By their coarse meshes of k-points, the list's energies can be several meV off.", "The magnetic order is undecided, since the lowest states are too close to rank with confidence. One of them has a net moment of 6.9 μB per formula unit, and the values are for another. Spins are opposed in all of the Eu–Eu pairs at 3.98 Å and in none at 5.62 Å. The spins form alternating (110) layers, 2.8 Å apart. The pairs that O bridges at over 140° are Eu–O–Eu at 5.62 Å (180°), all parallel.", "This is the lowest state found from 13 collinear starts. The list's distances and energies, per Eu, are from rougher runs with fewer k-points, on the structure relaxed from parallel spins. With the full k-points, and relaxed only where that promised a gain, this state lies 3.0 meV per Eu below parallel spins. Relaxing this order promised next to no gain, so its structure is the one to which the parallel start relaxed.", "r²SCAN puts europium's filled 4f states too high, which often closes a gap. In that functional the crystal's electrons nearly fill whole bands, so the real one may well be a semiconductor.", "Spin–orbit coupling takes the ground state's density of states at the Fermi level from 0.21 to 0.00 per eV per atom."]}}